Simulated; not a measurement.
{"formula": "Pt2Ge", "space_group": "P-62m", "property": "vacancy", "of": {"defect": "Pt vacancy", "site": ["Pt", "3f", 0.3782, 0, 0], "charge": 0}, "method": {"name": "r²SCAN supercell, relaxed in a fixed cell", "program": "dft", "known_error": "In 25 pure metals the vacancy's energy was 0.3 eV from the measured one on average and up to 1.1 eV off; no alloy or metallic compound was checked, and of magnetic compounds only two oxides, whose O vacancies were 0.3 and 0.9 eV too high."}, "notes": ["It is in a supercell of 54 atoms that repeats every 9.8 Å.", "In the compound the chemical potential of Pt is at most its element's, and wherever it is lower, the vacancy costs less by as much.", "An element's sites are numbered in the order in which the structure lists them.", "The values leave out spin–orbit coupling.", "The remaining notes are on the crystal's structure and ground state.", "A real form can lie above another if it is made at high pressure or temperature. DFT can also misrank two forms, as r²SCAN puts rutile above anatase, and hcp Co above bcc."], "caution": "Some of these results are doubtful; see the notes after them.", "values": {"formation_energy_with_its_atom_put_in_its_element_eV": 0.18, "the_same_with_no_atom_moved_eV": 0.44, "element_as": "fcc Pt (space group Fm-3m)", "change_of_net_moment_muB": 0.0}, "structure": {"cell": {"a": 6.724, "c": 3.558}, "sites": [["Pt", "3f", 0.3782, 0, 0], ["Pt", "3g", 0.7171, 0, 0.5], ["Ge", "1a", 0, 0, 0], ["Ge", "2d", "1/3", "2/3", 0.5]], "relaxed_in": "r²SCAN", "starting_structure": "a calculated one from the Materials Project"}, "ground_state": {"method": "r²SCAN", "program": "dft", "energy_above_hull_meV_per_atom": 69, "magnetic_order": "none"}, "notes_on_the_results": {"notes": ["Another defect let the crystal relax to a form that is 11 meV per atom lower, so the crystal is unstable at 0 K, and these numbers are for the undistorted form.", "Of the sites that DFT relaxed, the cheapest is Pt1.", "Relaxing moves the nearest atoms: 5 Ge by between 0.11 Å inwards and 0.12 Å outwards; 6 Pt by between 0.06 Å inwards and 0.11 Å outwards.", "The vacancy is set against the supercell relaxed without it, which lies 0.02 eV under the undistorted crystal. A learned potential (PET-OMat) gave DFT its first guesses, and found no other low minimum by pushing the atoms around this vacancy. Also relaxed: Pt2, 0.19 eV higher (its largest move is Ge's 0.29 Å). That comparison is only on the relaxation's coarser k-points.", "The remaining notes are on the crystal's structure and ground state.", "The crystal lies 69 meV per atom above another structure of this formula, one built by analogy with a form of Pt₂Si, in space group I4/mmm."]}, "run_times": {"this_property": ["The learned potential PET-OMat, relaxations of a supercell with a vacancy (53 atoms, 2 defect positions): 57 s on 16 vCPUs (AMD EPYC).", "r²SCAN relaxation in a fixed cell, 3 runs (3×3×3 k-mesh): from 1.7 min to 1.8 min (both of those: 53 atoms, 6 steps) on 16 vCPUs (AMD EPYC), summing to 5.2 min.", "r²SCAN single point, 9 runs: from 51 s (9 atoms, 1,050 k-points) to 3.6 min (54 atoms, 175 k-points) on 16 vCPUs (AMD EPYC), summing to 17 min.", "r²SCAN single point (9 atoms, 162 k-points): 14 s on 4 vCPUs (AMD EPYC).", "Together these used 6.2 vCPU-hours.", "Its runs, timed or not, include those on the perfect crystal, but not any shared ones behind its element's energy."]}}